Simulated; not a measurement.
{"formula": "Tl2Mn2O7", "space_group": "Fd-3m", "property": "effective masses", "method": {"name": "r²SCAN+U without spin–orbit coupling or phonons, as the bare bands' conductivity masses, averaged over each edge's carriers at 300 K", "program": "The DFT code and BoltzTraP2 26.3.1"}, "notes": ["The distance to the next band is the least at one k-point, among the states within 0.1 eV of the edge.", "A density-of-states mass is that of one band with both spins which would hold as many carriers.", "The moments are held in their order, which a real crystal may have lost at 300 K. Another order, even of nearly the same energy, can halve or double a heavy mass.", "These masses can depend strongly on the U, and with the same U two codes differed by a quarter in one of our tests. Real carriers in such a crystal may hop as small polarons, which are left out.", "The remaining notes are on the crystal's structure and ground state.", "In our tests on oxides, the gap in r²SCAN with a U missed measured ones by 0.5 eV on average, and was about as often too wide as too narrow.", "r²SCAN+U can choose the wrong magnetic order, or give one to a crystal that really has none."], "caution": "Some of these results are doubtful; see the notes after them.", "structure": {"origin_choice": 2, "cell": {"a": 9.92}, "sites": [["Tl", "16c", 0, 0, 0], ["Mn", "16d", 0.5, 0.5, 0.5], ["O", "8a", 0.125, 0.125, 0.125], ["O", "48f", 0.4247, 0.125, 0.125]], "relaxed_in": "r²SCAN+U (U = 1.7 eV on Mn)", "starting_structure": "a calculated one from the Materials Project"}, "values": {"electron_mass_mₑ": 0.23, "electron_density_of_states_mass_mₑ": 0.14, "effective_density_of_conduction_states_at_300_K_per_cm3": 1.3e+18, "conduction_bottom_at": "Γ", "distance_to_the_next_conduction_band_of_its_spin_eV": 2.33, "distance_to_the_conduction_bottom_of_the_other_spin_eV": 1.19, "hole_mass_mₑ": 3.6, "hole_density_of_states_mass_mₑ": 4.5, "effective_density_of_valence_states_at_300_K_per_cm3": 2.4e+20, "valence_top_at": "Γ", "distance_to_the_next_valence_band_of_its_spin_eV": 0.0, "distance_to_the_valence_top_of_the_other_spin_eV": 0.18}, "ground_state": {"method": "r²SCAN+U", "program": "dft", "energy_above_hull_meV_per_atom": 0, "magnetic_order": "ferromagnetic"}, "notes_on_the_results": {"notes": ["Three bands of one spin meet at the valence top.", "The gap of these bands, 0.22 eV, is well under HSE06's, 1.19, but HSE06 can overstate the gaps of such compounds, so either may be the nearer.", "The real crystal may be a metal, without these band edges.", "The remaining notes are on the crystal's structure and ground state.", "The gap depends on the magnetic order: on the k-points of the final runs in r²SCAN+U, an order with opposed spins at +12.3 meV per Mn has a gap about 0.7 eV wider than the given order's."], "on_the_method": {"known_error": "We have no test on magnets or on bands as narrow as its holes', whose masses depend strongly on the functional and the U, and whose real carriers often hop as small polarons."}}, "run_times": {"this_property": ["r²SCAN+U single point with band energies, 6 runs (22 atoms, 6×6×6 k-mesh, spin-polarised): from 10 s (bands at 16 k-points) to 42 s (bands at 320 k-points) on 16 vCPUs (AMD EPYC), summing to 2.4 min.", "BoltzTraP2, band interpolation and Boltzmann transport (22 atoms, 9 bands, 151 irreducible k-points): 9 s on 4 vCPUs (AMD EPYC).", "Together these used 38 vCPU-minutes."]}}